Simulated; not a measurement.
{"formula": "RbBeTiTe3", "space_group": "P2_1/m", "property": "orbital make-up of the electronic states", "method": {"name": "r²SCAN+rVV10, with Löwdin's projections of the states", "program": "our DFT code", "known_error": "In our tests on 61 crystals, our DFT code and VASP agreed within 0.05 eV on a centre and 1 point on a share nine times in ten, but another choice of orbitals often changes a share by 10 to 60% of itself, and typically moves a centre by 0.1 eV, or by 0.3 for an early metal's d and 0.7 for a metal's p."}, "notes": ["Our DFT code projects the states on free atoms' orbitals, made orthogonal by Löwdin's method, and our own script averages over energy, so counts and shares are approximate.", "A shell's centre is the mean energy of the middle 80% of its filled states, over all its element's atoms, and its marks are the means around their 10% and 90% points. Its count includes its share of the bonds, so a formally empty shell has one too.", "Energies are from the Fermi level, and states are counted down to −17 eV. A shell may have gaps between its marks, so its centre is a mean and needn't be a level. Weight in a distant band can pull a mark far out, and the centre too.", "Densities of states are of both spins, and are converged to about 5%, except beside narrow peaks and in dips. Those at the Fermi level are averaged over about 0.1 eV, so beside a steep edge they take in its tail.", "The empty d shell of Rb isn't projected on, though those of Ca, Sr and Ba are. So the other atoms' figures take in part of that weight, and can read up to about a fifth higher than they would beside one of those three.", "The rest of the states lies in shells that aren't named, such as most elements' outer s, or in no orbital, as between the atoms. Most metals' empty p shells aren't projected on, so their neighbours' counts and shares take in part of that weight.", "These states are calculated without spin–orbit coupling, which would split Rb 4p and Te 5p.", "The remaining notes are on the crystal's structure and ground state.", "r²SCAN+rVV10 can give a metal moments that are too large, or that the real one lacks, and can choose the wrong order."], "caution": "The crystal's structure or ground state is in some doubt; see the notes after the results.", "structure": {"cell": {"a": 9.787, "b": 4.022, "c": 10.019, "beta": 113.42}, "sites": [["Rb", "2e", 0.1943, 0.25, 0.2372], ["Be", "2e", 0.0773, 0.25, 0.596], ["Ti", "2e", 0.6417, 0.25, 0.1229], ["Te", "2e", 0.1423, 0.25, 0.8563], ["Te", "2e", 0.5296, 0.25, 0.8255], ["Te", "2e", 0.8008, 0.25, 0.4556]], "relaxed_in": "r²SCAN+rVV10", "starting_structure": "a calculated one from the Alexandria database"}, "values": {"filled_shells": {"Rb 4p": {"electrons_per_atom": 6.0, "centre_eV": -12.16, "lower_mark_eV": -12.5, "upper_mark_eV": -11.6}, "Ti 3d": {"electrons_per_atom": 2.8, "centre_eV": -1.9, "lower_mark_eV": -4.9, "upper_mark_eV": -0.3}, "Te 5s": {"electrons_per_atom": 1.7, "centre_eV": -11.34, "lower_mark_eV": -12.4, "upper_mark_eV": -8.6}, "Te 5p": {"electrons_per_atom": 4.6, "centre_eV": -2.88, "lower_mark_eV": -4.8, "upper_mark_eV": -1.4}}, "states_at_the_fermi_level_per_eV_per_atom": 0.1, "mean_states_per_eV_per_atom_in_ranges_from_the_fermi_level": {"−1.5 to 0 eV": 0.29, "−0.3 to 0 eV": 0.23, "0 to 0.3 eV": 0.06, "0 to 1.5 eV": 0.39}, "shares_at_the_fermi_level_percent": {"Ti 3d": 79, "Te 5p": 16, "the rest": 5}, "states_at_the_fermi_level_per_eV_per_atom_of_its_element": {"Ti 3d": 0.49, "Te 5s": 0.001, "Te 5p": 0.032}}, "ground_state": {"method": "r²SCAN+rVV10", "program": "our DFT code", "energy_above_hull_meV_per_atom": 24, "magnetic_order": "ferromagnetic", "kind_of_order_is_decided_in_this_method": false}, "notes_on_the_results": {"notes": ["Within 1.5 eV of the Fermi level the density of states, per eV and atom and averaged over about 0.1 eV, is highest (0.94) at +1.00 eV. It stays above half of that from +0.78 to +1.28 eV. Within 1.5 eV of the Fermi level it is lowest (0.053) at +0.25 eV.", "The remaining notes are on the crystal's structure and ground state.", "The magnetic order is undecided, since the lowest states are too close to rank with confidence.", "The ground state's bands, in r²SCAN+rVV10, touch or overlap only slightly, and that functional can close a real gap."]}, "run_times": {"this_property": ["Our DFT code, r²SCAN+rVV10 single point with density of states (12 atoms, 144 k-points, 896-point k-mesh for the density of states, spin-polarised): 2.8 min on 16 vCPUs (Intel Xeon)."]}}